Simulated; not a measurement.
{"formula": "LiBaAs", "space_group": "P-6m2", "property": "infrared spectrum", "method": {"name": "r²SCAN+rVV10, from the harmonic vibrations at Γ and the Born charges, with the response to a field in r²SCAN", "program": "dft", "known_error": "In our tests of r²SCAN on 200 measured infrared and Raman lines of 41 crystals, half of the frequencies were within 1.6% and nine in ten within 7%, soft ones worst, but no intensity was compared with a measurement."}, "notes": ["Only a few kinds of bond are examined in naming a mode's motion, so it may also stretch others.", "The lines are at their harmonic, transverse frequencies. Stability away from Γ wasn't calculated. Intensities are areas, averaged over directions and for a mole of the formula as it's written. A relative one has the largest as 100. Brackets give the direction of the field that is absorbed. Only the main shares of the kinetic energy are given.", "The remaining notes are on the crystal's structure and ground state.", "A real form can lie above another if it is made at high pressure or temperature. DFT can also misrank two forms, as r²SCAN puts rutile above anatase, and hcp Co above bcc."], "caution": "The crystal's structure or ground state is in some doubt; see the notes after the results.", "structure": {"cell": {"a": 4.506, "c": 4.571}, "sites": [["Li", "1a", 0, 0, 0], ["Ba", "1d", "1/3", "2/3", 0.5], ["As", "1e", "2/3", "1/3", 0]], "relaxed_in": "r²SCAN+rVV10", "starting_structure": "a calculated one from the Materials Project"}, "values": {"infrared_active_lines": 4, "strongest_line_cm-1": 360, "its_intensity_km_per_mol": 377, "total_intensity_km_per_mol": 850, "highest_polar_longitudinal_frequency_cm-1": 383, "lines": [{"frequency_cm-1": 87, "symmetry": "A2″ (∥ c)", "relative_intensity": 69, "raman_active": false, "kinetic_energy": "As 65%, Ba 35%"}, {"frequency_cm-1": 109, "symmetry": "E′ (⊥ c)", "relative_intensity": 54, "raman_active": true, "kinetic_energy": "As 61%, Ba 37%"}, {"frequency_cm-1": 314, "symmetry": "A2″ (∥ c)", "relative_intensity": 2, "raman_active": false, "kinetic_energy": "Li 97%"}, {"frequency_cm-1": 360, "symmetry": "E′ (⊥ c)", "relative_intensity": 100, "raman_active": true, "kinetic_energy": "Li 95%", "motion": "stretches Li–As"}]}, "ground_state": {"method": "r²SCAN+rVV10", "program": "dft", "energy_above_hull_meV_per_atom": 44, "magnetic_order": "none"}, "notes_on_the_results": {"notes": ["By symmetry, the optical modes are 2A2″, seen in infrared spectra alone; and 2E′, seen in both Raman and infrared spectra.", "The Born charges, as means over directions and each element's atoms, are 0.76 for Li, 2.50 for Ba and −3.26 for As. A line's dipole needn't follow from the mean Born charges, since their principal values run from 0.28 to 1.00 for Li and from 2.06 to 3.39 for Ba.", "The remaining notes are on the crystal's structure and ground state.", "The crystal lies 44 meV per atom above another structure of this formula, one built by analogy with a form of LiBaP, in space group P6_3/mmc.", "At its size, the gap in r²SCAN+rVV10 is typically 20 to 40% too narrow, by our tests, and can be under half the real one."]}, "run_times": {"this_property": ["r²SCAN+rVV10 finite-difference Γ-point phonons with their ground state (3 atoms, 7×7×7 k-mesh): 45 s on 4 vCPUs (AMD EPYC).", "r²SCAN DFPT permittivity and Born charges with their ground state (3 atoms, 7×7×7 k-mesh, further k-points of its own for the field's response): 51 s on 4 vCPUs (AMD EPYC).", "Together these used 6.4 vCPU-minutes."]}}